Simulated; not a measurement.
{"formula": "Ba2Ca2Sb2O", "space_group": "I4/mmm", "property": "Seebeck coefficient against doping and temperature", "of": {"carriers": "holes"}, "method": {"name": "Boltzmann equation at a constant relaxation time, on HSE06's bands with spin–orbit coupling, as our own script fitted them to its levels and r²SCAN's", "program": "The DFT code and BoltzTraP2 26.3.1", "known_error": "In our tests on 16 doped crystals with gaps under 1 eV in r²SCAN, it missed 66 measured coefficients by 20 μV/K in the median, and nine in ten by under 70. Our checks add no k-points between the lines that a note describes, so a value can occasionally be off by several times what they show, above all where many bands cross near an edge, as in a supercell."}, "notes": ["Each mass is that of one parabolic band with as many holes and the same conductivity or Seebeck coefficient. Those are of the holes alone, and count the undoped crystal's own among them.", "While one sign of carrier conducts, the coefficient depends on how the relaxation time changes with energy, and not on its length. The second set of values has scattering in proportion to the density of states, which in doped crystals missed measurements by more, nearly always falling short, and sometimes had the wrong sign.", "Doping only moves the Fermi level in the static crystal's bands, which is crude at 10²¹ per cm³. Phonon drag and polarons are left out, and whether the crystal can be so doped or so heated isn't calculated.", "The remaining notes are on the crystal's structure and ground state.", "Without spin–orbit coupling, a narrow gap in r²SCAN+rVV10 of a compound of Sb, Te, Hg or Tl can be too wide as well as too narrow.", "With spin–orbit coupling a gap in r²SCAN+rVV10 is usually too narrow, so it needn't be nearer the real one than the gap without."], "caution": "Some of these results are doubtful; see the notes after them.", "structure": {"cell": {"a": 4.881, "c": 17.634}, "sites": [["Ba", "4e", 0, 0, 0.1651], ["Ca", "4c", 0, 0.5, 0], ["Sb", "4e", 0, 0, 0.3732], ["O", "2a", 0, 0, 0]], "relaxed_in": "r²SCAN+rVV10", "starting_structure": "a calculated one, made by putting other elements into a structure from the Materials Project or the Crystallography Open Database and relaxing it with the learned potential PET-OMat"}, "values": {"net_doping_per_cm3": [1e+18, 1e+19, 1e+20, 1e+21], "seebeck_coefficient_microvolt_per_K": {"300 K": [360, 177, 52, null], "600 K": [457, 264, 99, null], "900 K": [412, 319, 145, 70]}, "seebeck_coefficient_with_scattering_by_density_of_states_microvolt_per_K": {"300 K": [302, 122, 26, null], "600 K": [393, 202, 48, null], "900 K": [305, 251, 77, -33]}, "seebeck_coefficient_by_axis_microvolt_per_K": {"a": {"300 K": [361, 178, 53, null], "600 K": [458, 265, 99, null], "900 K": [416, 320, 145, 70]}, "c": {"300 K": [346, 157, 6, null], "600 K": [421, 227, 81, null], "900 K": [253, 302, 163, 75]}}, "conductivity_over_relaxation_time_1e18_per_ohm_m_s": {"300 K": [0.12, 1.2, 8.8, null], "600 K": [0.1, 0.99, 7.9, null], "900 K": [0.098, 0.82, 6.8, 30]}, "conductivity_over_relaxation_time_by_axis_1e18_per_ohm_m_s": {"a": {"300 K": [0.18, 1.7, 13, null], "600 K": [0.15, 1.5, 12, null], "900 K": [0.14, 1.2, 9.9, 44]}, "c": {"300 K": [0.011, 0.1, 0.4, null], "600 K": [0.0076, 0.071, 0.38, null], "900 K": [0.0074, 0.052, 0.37, 3.0]}}, "undoped_seebeck_coefficient_microvolt_per_K": {"600 K": -42, "900 K": -48}, "undoped_seebeck_coefficient_with_scattering_by_density_of_states_microvolt_per_K": {"600 K": -209, "900 K": -165}, "undoped_seebeck_coefficient_by_axis_microvolt_per_K": {"a": {"600 K": -24, "900 K": -35}, "c": {"600 K": -396, "900 K": -311}}, "undoped_conductivity_over_relaxation_time_1e18_per_ohm_m_s": {"600 K": 0.003, "900 K": 0.054}, "undoped_conductivity_over_relaxation_time_by_axis_1e18_per_ohm_m_s": {"a": {"600 K": 0.0043, "900 K": 0.077}, "c": {"600 K": 0.00043, "900 K": 0.0072}}, "undoped_carriers_of_each_sign_per_cm3": {"600 K": 1.4e+16, "900 K": 2.9e+17}, "fermi_level_below_the_valence_band_top_eV": {"300 K": [-0.04, 0.03, 0.18, null], "600 K": [-0.15, -0.02, 0.16, null], "900 K": [-0.28, -0.1, 0.12, 0.47]}, "conductivity_mass_in_electron_masses": {"300 K": [0.23, 0.24, 0.32, null], "600 K": [0.28, 0.28, 0.36, null], "900 K": [0.34, 0.34, 0.42, 0.94]}, "seebeck_mass_in_electron_masses": {"300 K": [0.35, 0.37, 0.38, null], "600 K": [0.38, 0.38, 0.38, null], "900 K": [0.4, 0.4, 0.42, 0.8]}, "highest_power_factor_over_relaxation_time_1e10_W_per_m_K2_s": {"300 K": 3.9, "600 K": 9.1, "900 K": 15}, "doping_at_that_power_factor_per_cm3": {"300 K": 2e+19, "600 K": 4e+19, "900 K": 1e+21}, "seebeck_coefficient_at_that_power_factor_microvolt_per_K": {"300 K": 130, "600 K": 156, "900 K": 70}, "with_a_coefficient_of_at_least_100_microvolt_per_K": {"highest_power_factor_over_relaxation_time_1e10_W_per_m_K2_s": {"900 K": 14}, "doping_at_that_power_factor_per_cm3": {"900 K": 8e+19}, "seebeck_coefficient_at_that_power_factor_microvolt_per_K": {"900 K": 160}}, "gap_of_these_bands_eV": 0.72}, "ground_state": {"method": "r²SCAN+rVV10", "program": "dft", "energy_above_hull_meV_per_atom": 0, "magnetic_order": "none"}, "notes_on_the_results": {"notes": ["The bands are r²SCAN's, corrected by a fit to HSE06's own levels at 48 k-points. Near the edges the fit misses a point that is left out of it by about 1 meV, on average.", "The bands have a gap of 0.72 eV, against a gap of 0.52 eV in r²SCAN with spin–orbit coupling. HSE06 was made self-consistent on a thin k-mesh, which can widen a narrow gap by about 0.05 eV.", "Within 0.3 eV of their top, the valence bands have maxima at the zone-boundary point k = (0, 0, 1) (one valley). Here k is in the reciprocal axes of the conventional cell. Valleys with a barrier of under 15 meV between them count as one. Where two bands cross, the interpolation can make the crossing look like a valley.", "The sums count the calculated bands' states within 1.2 eV of the band edges, with BoltzTraP2's limit on the Fermi function's argument (fd._FD_XMAX) set to 60. For the second set, our script finds the mean squared velocity at each energy in bins of 0.005 meV, on up to eight randomly shifted k-meshes.", "BoltzTraP2 interpolated the bands from 147 k-points that symmetry leaves distinct, and misses further points near the edges by about 1 meV. The crystal's lattice planes lie up to 8.8 Å apart, so each k-point near a band edge was put on a line of 12 across the zone, at right angles to those planes. As a check, the sums were repeated with lines of half as many, and with a Fourier series that is smoother from one line to the next, each time with other random shifts. That changes the given tables of Seebeck coefficients and conductivities by 3% or less, with a coefficient's size taken as at least 86 μV/K and at most 500.", "The undoped crystal's own electrons and holes change the coefficient by 10 μV/K or more up to 10¹⁸ per cm³ at 900 K, and the second set's often at heavier doping and lower temperature too. Those values hang on the gap, and on giving electrons and holes the same relaxation time.", "The undoped values hang on the gap, and the coefficient above all on the assumption that electrons and holes have the same relaxation time. At 600 K they hold only for a perfect crystal, since a real one's defects can outnumber so few carriers. At 300 K so few carriers cross the gap that they aren't given.", "A null Seebeck coefficient at one doping is where the Fermi level would lie over 0.5 eV beyond the gap, which wasn't calculated.", "The values without an axis are for grains of all orientations side by side. It can conduct under 5% as well along c as it does at best, so the coefficient there is of little use, and a few carriers of the other sign can set it.", "The highest power factor is sought among the dopings of 10¹⁷ to 10²¹ per cm³ that give the coefficient the carriers' own sign, and leave the Fermi level within 0.5 eV of the gap. At 900 K it is still rising at one of those limits. At 900 K its coefficient is under 100 μV/K in size, so the carriers' own conduction of heat would leave a poor thermoelectric."]}, "run_times": {"this_property": ["r²SCAN single point, 2 runs (7 atoms): 5 s (75 k-points) and 13 s (243 k-points) on 4 vCPUs (AMD EPYC).", "r²SCAN single point with band energies, 2 runs (7 atoms, 100 k-points): 7 s (bands at 3 k-points) and 12 s (bands at 61 k-points) on 4 vCPUs (AMD EPYC).", "r²SCAN+SOC single point with band energies, 4 runs (7 atoms, 100 k-points): from 9 s (bands at 30 k-points) to 13 s (bands at 32 k-points) on 16 vCPUs (AMD EPYC), summing to 41 s.", "r²SCAN+SOC single point with band energies, 3 runs (7 atoms, 100 k-points): from 16 s (bands at 7 k-points) to 19 s (bands at 6 k-points) on 4 vCPUs (AMD EPYC), summing to 53 s.", "Gaussian-process model of a hybrid's correction to the bands, 3 runs: 1 s each on 4 vCPUs, summing to 3 s.", "HSE06+SOC single point with band energies, 2 runs (7 atoms, 25 k-points, light settings): 56 s (bands at 19 k-points) and 63 s (bands at 23 k-points) on 16 vCPUs (AMD EPYC).", "r²SCAN+SOC single point with band energies (7 atoms, 100 k-points, bands at 65 k-points): 31 s on 16 vCPUs (Intel Xeon).", "BoltzTraP2, band interpolation and Boltzmann transport, 3 runs (7 atoms, 7 bands): from 9 s to 15 s (both of those: 147 irreducible k-points) on 4 vCPUs (AMD EPYC), summing to 38 s.", "BoltzTraP2, band interpolation and search for valleys (7 atoms, 7 bands, 88 irreducible k-points): 4 s on 4 vCPUs (AMD EPYC).", "Together these used 60 vCPU-minutes."]}}